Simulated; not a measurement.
{"formula": "Na2PdP", "space_group": "Cmcm", "property": "orbital make-up of the electronic states", "method": {"name": "r²SCAN, with Löwdin's projections of the states", "program": "our DFT code", "known_error": "In our tests on 61 crystals, our DFT code and VASP agreed within 0.05 eV on a centre and 1 point on a share nine times in ten, but another choice of orbitals often changes a share by 10 to 60% of itself, and typically moves a centre by 0.1 eV, or by 0.3 for an early metal's d and 0.7 for a metal's p."}, "notes": ["Our DFT code projects the states on free atoms' orbitals, made orthogonal by Löwdin's method, and our own script averages over energy, so counts and shares are approximate.", "A shell's centre is the mean energy of the middle 80% of its filled states, over all its element's atoms, and its marks are the means around their 10% and 90% points. Its count includes its share of the bonds, so a formally empty shell has one too.", "Energies are from the Fermi level, and states are counted down to −12 eV, or −17 for P 3p. A shell may have gaps between its marks, so its centre is a mean and needn't be a level. Weight in a distant band can pull a mark far out, and the centre too.", "Densities of states are of both spins, and are converged to about 5%, except beside narrow peaks and in dips. Those at the Fermi level are averaged over about 0.1 eV, so beside a steep edge they take in its tail.", "The rest of the states lies in shells that aren't named, such as most elements' outer s, or in no orbital, as between the atoms. Most metals' empty p shells aren't projected on, so their neighbours' counts and shares take in part of that weight."], "caution": "The crystal's structure or ground state is in some doubt; see the notes after the results.", "structure": {"cell": {"a": 8.623, "b": 6.854, "c": 5.48}, "sites": [["Na", "8g", 0.1759, 0.3521, 0.25], ["Pd", "4a", 0, 0, 0], ["P", "4c", 0, 0.727, 0.25]], "relaxed_in": "r²SCAN", "starting_structure": "a calculated one from the Open Quantum Materials Database"}, "values": {"filled_shells": {"Pd 4d": {"electrons_per_atom": 9.3, "centre_eV": -2.66, "lower_mark_eV": -4.3, "upper_mark_eV": -1.2}, "P 3p": {"electrons_per_atom": 4.2, "centre_eV": -2.12, "lower_mark_eV": -4.3, "upper_mark_eV": -0.3}}, "states_at_the_fermi_level_per_eV_per_atom": 0.51, "mean_states_per_eV_per_atom_in_ranges_from_the_fermi_level": {"−1.5 to 0 eV": 0.58, "−0.3 to 0 eV": 0.5, "0 to 0.3 eV": 0.44, "0 to 1.5 eV": 0.17}, "shares_at_the_fermi_level_percent": {"P 3p": 62, "Pd 4d": 27, "the rest": 11}, "states_at_the_fermi_level_per_eV_per_atom_of_its_element": {"Pd 4d": 0.55, "P 3p": 1.27}}, "ground_state": {"method": "r²SCAN", "program": "our DFT code", "energy_above_hull_meV_per_atom": 31, "magnetic_order": "ferromagnetic", "kind_of_order_is_decided_in_this_method": false}, "notes_on_the_results": {"notes": ["Within 1.5 eV of the Fermi level the density of states, per eV and atom and averaged over about 0.1 eV, is highest (0.71) at −1.15 eV. Within 1.5 eV of the Fermi level it is lowest (0.016) at the upper end of that range.", "The remaining notes are on the crystal's structure and ground state.", "The magnetic order is undecided, since the lowest states are too close to rank with confidence. DFT often gives a metal weak moments that the real one lacks, so this one's may not be real."]}, "run_times": {"this_property": ["Our DFT code, r²SCAN single point with density of states (8 atoms, 7×7×7 k-mesh, 12×12×12 k-mesh for the density of states, spin-polarised): 18 s on 16 vCPUs (AMD EPYC)."]}}